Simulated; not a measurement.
{"molecule": "RhS2", "what": "How rhodium disulfide ionises, takes up an electron and breaks into ions, in the gas", "formula": "RhS2", "about": "Each species is calculated as one molecule in vacuum, in its lowest form found. Molecules are chosen to fill series, and some have never been made.", "series": ["The ions of MS2, in the gas", "Ions by the loss of S from MS2, in the gas"], "method": {"program": "PySCF 2.15.1, with density fitting. Our own code converges most of its orbitals, by direct minimisation, moves the atoms, and does some of its sums in a faster order.", "structures": "Relaxed in ωB97X-D3(BJ) and def2-TZVP (def2-SVP on C and H past 12 atoms), with core potentials beyond Kr, and with diffuse s and p functions for an anion. Differences of its forces gave the harmonic vibrations. Hirshfeld's charges and spins rest on spherical, spin-restricted Hartree–Fock atoms in their ground configurations, with fractional fillings.", "search": "A neutral's shapes, conformers and spins were searched with the learned potential OrbMol-v2, and then with DFT. Each ion was relaxed in its likely spins, first in def2-SVP, from the neutral's structure, from forms that the potential proposed and, with up to 8 atoms, from stretched and bent ones. It's the lowest form that any start reached, even if its bonds changed. Other isomers weren't searched for, and may lie lower.", "energies": "Differences of single points on those structures, with all electrons and scalar relativity (X2C), in x2c-TZVPPall with diffuse s, p and d functions (on H, x2c-TZVPall with a diffuse s). Each electronic state is the lowest found in ωB97X-D3(BJ), and the other methods start from it. Open shells are unrestricted, and so is a singlet where that was found to lower it. The main method is ωB97M-V, whose VV10 term is added after convergence, and B2GP-PLYP is a double hybrid. Each species has the spin that is lowest in ωB97M-V, unless all three other functionals put another lower. PBE0, and r²SCAN more so, tend to spread a hole or an extra electron too widely, which makes such ions too stable. An anion counts only if it holds its electron, in ωB97M-V and at its own structure, since the energy of one that doesn't depends on the basis.", "CCSD(T)": "On BHandHLYP's determinant of the same state, in x2c-QZVPPall with diffuse s to f functions (on H, x2c-TZVPPall with diffuse s and p). The empty orbitals are cut to the natural ones with fillings over about 10⁻⁴, and MP2 adds the rest. The valence is correlated, with the outer core of groups 1 to 12 and the filled d shell of groups 13 and 14. It isn't extrapolated to a complete basis.", "shared_terms": "Every method's value includes the same spin–orbit shift, from two-component X2C with Boettger's screening, in a split-valence basis, with 30% exact and 70% non-collinear Slater exchange, whose spin part is scaled where a transition metal's spin would otherwise change. In tests that scaling itself lowered a state by up to 0.14 eV (2% of an ionisation energy), and which states had it isn't recorded. The shift can also miss much of a degenerate level's lowering, which matters most in small radicals of heavy metals. Adiabatic values and thresholds are for 0 K, with the same unscaled zero-point energies. Vertical ones have none. An affinity is positive where the anion lies below the neutral."}, "checks_against_measurements": ["On 24 measured vertical ionisation energies of transition metals' compounds (d⁰ and d¹⁰ halides and oxides, metallocenes and two carbonyls), ωB97M-V is off by a mean of 0.22 eV (2.3%), which passes the limit of 5% that was set beforehand, as do its trends. It had no case like this one, so this counts as unchecked.", "On 23 measured adiabatic ionisation energies of transition metals' compounds (small oxides, carbonyls, Cp compounds and three monofluorides), ωB97M-V is off by a mean of 0.22 eV (2.9%), which passes the limit of 5% that was set beforehand, as do its trends. It had no case like this one, so this counts as unchecked.", "On 36 measured adiabatic electron affinities of transition metals' compounds (mostly oxides and carbonyls, with only two halides), ωB97M-V is off by a mean of 0.20 eV (9.8%), which passes the limit of 12% that was set beforehand, as do its trends. It had no case like this one, so this counts as unchecked.", "On 14 measured vertical detachment energies (two thirds of them of metal halides' closed-shell anions), ωB97M-V is off by a mean of 0.13 eV (2.7%), but that is too few to judge. It gave no value for 1 more. Its mean signed error is -2.0%, and its largest is 0.22 eV. Its differences between related molecules are 17% off, and 5 of the 5 that are clearly not zero have the right sign. The other methods' mean errors are PBE0-D3(BJ) 11.1% on 14, r²SCAN-D4 15.0% on 14, B2GP-PLYP-D3(BJ) 5.4% on 14, CCSD(T) 1.2% on 14.", "On 16 measured thresholds of dissociative ionisation (of halomethanes, three hydrides and three carbonyls), ωB97M-V is off by a mean of 0.25 eV (2.1%), which passes the limit of 3% that was set beforehand, as do its trends. It had no case like this one, so this counts as unchecked.", "Vertical affinities and the other thresholds have no check of their own."], "check_of_the_search": "120 of these molecules, of up to 25 atoms, were drawn at random and calculated again from other starts, with twice the search. Of 63 main-group ones, 59 kept their ionisation energies and adiabatic affinity within 0.05 eV (about 0.5% of an ionisation energy), and in 1 a value changed by over 0.2 eV or only one search found the ion. Of 57 with a transition metal, 54 kept their ionisation energies and adiabatic affinity within 0.05 eV (about 0.5% of an ionisation energy), and in none a value changed by over 0.2 eV or only one search found the ion.", "check_in_a_second_code": "Psi4 1.11 repeated ωB97M-V's single points for 56 small molecules drawn at random, from its own first guess and with no search for the electronic state. Of 99 adiabatic ionisation energies and affinities, 88 agree within 0.02 eV (about 0.2% of an ionisation energy, or 1% of an affinity), and 9 differ by over 0.1 eV. In 8 of those Psi4's total energies are the higher, as they would be if it stopped in a higher state. The median difference is 0.3 meV. ", "doubts": ["Some of these results are doubtful; see the notes after them."], "ionisation": {"vertical_ionisation_energy": {"eV": {"ωB97M-V": 8.94, "PBE0-D3(BJ)": 8.96, "r²SCAN-D4": 8.96, "B2GP-PLYP-D3(BJ)": 9.37, "CCSD(T)": 9.01}, "agreement": "They agree on its sign, and span 0.43 eV (5% of ωB97M-V's)."}, "adiabatic_ionisation_energy": {"the_ion_is": "rearranged", "eV": {"ωB97M-V": 6.68, "PBE0-D3(BJ)": 7.11, "r²SCAN-D4": 7.63, "B2GP-PLYP-D3(BJ)": 7.66, "CCSD(T)": 7.33}, "agreement": "They agree on its sign, and span 0.98 eV (15% of ωB97M-V's).", "of_which_eV": {"zero-point": 0.01, "spin–orbit": -0.05}}, "the_ion's_relaxation_from_the_neutral's_structure_in_ωB97M-V_eV": -2.22, "the_orbital_that_is_emptied_in_ωB97M-V": {"percent_on": {"S 3p": 74, "Rh 4d": 22}, "rms_radius_Å": 1.6, "without_that_electron_it_is_a": "triplet"}, "notes": ["RhS2⁺ has 1 new S–S contact at a bonding distance (1.92 Å).", "A spectrum is unlikely to show the adiabatic value, since that form is so unlike the neutral, and a barrier may lie between them.", "In the search's def2-SVP, the lowest form with the neutral's bonds is a quintet 1.6 eV higher, which may not be a minimum."]}, "attachment": {"vertical_electron_affinity": {"eV": {"ωB97M-V": 2.73, "PBE0-D3(BJ)": 2.61, "r²SCAN-D4": 2.56, "B2GP-PLYP-D3(BJ)": 2.51, "CCSD(T)": 2.71}, "agreement": "They agree on its sign, and span 0.22 eV (8% of ωB97M-V's).", "of_which_eV": {"spin–orbit": 0.07}}, "adiabatic_electron_affinity": {"eV": {"ωB97M-V": 2.92, "PBE0-D3(BJ)": 2.73, "r²SCAN-D4": 2.69, "B2GP-PLYP-D3(BJ)": 2.8, "CCSD(T)": 2.99}, "agreement": "They agree on its sign, and span 0.30 eV (10% of ωB97M-V's).", "of_which_eV": {"zero-point": 0.0}}, "anion's_vertical_detachment_energy": {"eV": {"ωB97M-V": 3.01, "PBE0-D3(BJ)": 2.84, "r²SCAN-D4": 2.77, "B2GP-PLYP-D3(BJ)": 3.41, "CCSD(T)": 3.0}, "agreement": "They agree on its sign, and span 0.64 eV (21% of ωB97M-V's)."}, "the_ion's_relaxation_from_the_neutral's_structure_in_ωB97M-V_eV": -0.26, "the_extra_electron's_orbital_in_the_relaxed_anion_in_ωB97M-V": {"percent_on": {"Rh 4d": 42, "S 3p": 36, "Rh 5s": 20}, "rms_radius_Å": 1.9, "note": "One of the two states is a broken-symmetry singlet, which can make this orbital too local.", "without_that_electron_it_is_a": "doublet"}}, "breaking": {"a_threshold_is": "The least energy that an electron has to bring, for two parts at rest in their lowest forms. An ion can appear later than that, since no barrier or rate of breaking is calculated, and attachment happens only at the molecule's resonances, which aren't calculated either. A negative threshold means that the step gives out energy. To break a bond into neutrals or an ion pair, an electron usually has to excite the molecule first, which can take several eV more than the energy given. Only the breaks that are listed were calculated, and another, such as one within a ligand or the loss of H2 or HX, may need less.", "breaks": [{"parts": [{"species": "RhS", "name": "rhodium monosulfide", "spins": {"RhS": "quartet", "RhS⁺": "quintet", "RhS⁻": "triplet"}, "in_ωB97M-V_eV": {"adiabatic ionisation energy": 8.28, "adiabatic electron affinity": 1.61}}, {"species": "S", "name": "sulfur atom", "spins": {"S": "triplet", "S⁺": "quartet", "S⁻": "doublet"}, "in_ωB97M-V_eV": {"adiabatic ionisation energy": 10.38, "adiabatic electron affinity": 2.13}}], "thresholds": [{"bond dissociation energy at 0 K": "RhS2 → RhS + S", "eV": {"ωB97M-V": 2.86, "PBE0-D3(BJ)": 3.23, "r²SCAN-D4": 3.77, "B2GP-PLYP-D3(BJ)": 3.39, "CCSD(T)": 3.25}, "agreement": "They agree on its sign, and span 0.91 eV (32% of ωB97M-V's).", "of_which_eV": {"zero-point": -0.04, "spin–orbit": 0.0}}, {"dissociative ionisation": "e⁻ + RhS2 → RhS⁺ + S + 2 e⁻", "eV": {"ωB97M-V": 11.15, "PBE0-D3(BJ)": 11.47, "r²SCAN-D4": 11.96, "B2GP-PLYP-D3(BJ)": 11.94, "CCSD(T)": 11.57}, "agreement": "They agree on its sign, and span 0.81 eV (7% of ωB97M-V's).", "of_which_eV": {"zero-point": -0.05, "spin–orbit": -0.06}, "dissociation_energy_of_RhS2⁺_into_these_in_ωB97M-V_eV": 4.46}, {"dissociative ionisation": "e⁻ + RhS2 → RhS + S⁺ + 2 e⁻", "eV": {"ωB97M-V": 13.25, "PBE0-D3(BJ)": 13.63, "r²SCAN-D4": 14.14, "B2GP-PLYP-D3(BJ)": 13.66, "CCSD(T)": 13.5}, "agreement": "They agree on its sign, and span 0.89 eV (7% of ωB97M-V's).", "of_which_eV": {"zero-point": -0.04, "spin–orbit": 0.0}, "dissociation_energy_of_RhS2⁺_into_these_in_ωB97M-V_eV": 6.57}, {"dissociative attachment": "e⁻ + RhS2 → RhS⁻ + S", "eV": {"ωB97M-V": 1.25, "PBE0-D3(BJ)": 1.56, "r²SCAN-D4": 1.91, "B2GP-PLYP-D3(BJ)": 1.97, "CCSD(T)": 1.42}, "agreement": "They agree on its sign, and span 0.72 eV (58% of ωB97M-V's).", "of_which_eV": {"zero-point": -0.04, "spin–orbit": -0.03}, "dissociation_energy_of_RhS2⁻_into_these_in_ωB97M-V_eV": 4.2}, {"dissociative attachment": "e⁻ + RhS2 → RhS + S⁻", "eV": {"ωB97M-V": 0.74, "PBE0-D3(BJ)": 1.16, "r²SCAN-D4": 1.64, "B2GP-PLYP-D3(BJ)": 1.39, "CCSD(T)": 1.23}, "agreement": "They agree on its sign, and span 0.90 eV (122% of ωB97M-V's).", "of_which_eV": {"zero-point": -0.04, "spin–orbit": -0.02}, "dissociation_energy_of_RhS2⁻_into_these_in_ωB97M-V_eV": 3.68}, {"ion pair": "e⁻ + RhS2 → RhS⁺ + S⁻ + e⁻", "eV": {"ωB97M-V": 9.02, "PBE0-D3(BJ)": 9.4, "r²SCAN-D4": 9.83, "B2GP-PLYP-D3(BJ)": 9.94, "CCSD(T)": 9.54}, "agreement": "They agree on its sign, and span 0.92 eV (10% of ωB97M-V's).", "of_which_eV": {"zero-point": -0.05, "spin–orbit": -0.08}}]}], "notes": ["In ωB97M-V the lowest dissociative ionisation here is e⁻ + RhS2 → RhS⁺ + S + 2 e⁻, at 11.15 eV. It's the lowest in the other methods too.", "In ωB97M-V the lowest dissociative attachment here is e⁻ + RhS2 → RhS + S⁻, at 0.74 eV. It's the lowest in the other methods too."]}, "structures": [{"species": "RhS2", "spin": "quartet", "⟨S²⟩_in_ωB97M-V": 3.79, "spins_relaxed": ["doublet", "quartet", "sextet"], "electronic_energies_of_other_low_spins_over_this_one_eV": {"doublet": {"ωB97M-V": 0.0, "PBE0-D3(BJ)": 0.04, "r²SCAN-D4": 0.04, "B2GP-PLYP-D3(BJ)": 0.13, "note": "This is a mixture of spins (⟨S²⟩ is 1.54 in ωB97M-V), so the pure doublet's gap may differ much."}}, "starts_relaxed": {"by the learned potential": 30, "by DFT": 15}, "in_ωB97X-D3(BJ)": {"parts": [{"part": "Rh", "count": 1, "Hirshfeld_charge_e": 0.31, "Hirshfeld_spin": 1.33}, {"part": "S", "count": 2, "distances_Å": {"Rh–S": 2.054}, "Hirshfeld_charge_e": -0.16, "Hirshfeld_spin": 0.83}], "angles_degrees": {"S–Rh–S": [106]}, "zero_point_energy_eV": 0.072, "harmonic_wavenumbers_cm⁻¹": "158 462 538", "atoms_Å": "Rh 0.000 0.000 0.000; S -0.143 -2.025 0.313; S 1.684 0.595 1.015"}}, {"species": "RhS2⁺", "spin": "triplet", "⟨S²⟩_in_ωB97M-V": 2.01, "spins_relaxed": ["singlet", "triplet", "quintet"], "electronic_energies_of_other_low_spins_over_this_one_eV": {"singlet": {"ωB97M-V": 0.01, "PBE0-D3(BJ)": 0.02, "r²SCAN-D4": 0.04, "B2GP-PLYP-D3(BJ)": 0.08, "note": "This is a mixture of spins (⟨S²⟩ is 1.03 in ωB97M-V), so the pure singlet's gap may differ much. It's probably about twice as large."}}, "starts_relaxed": {"by the learned potential": 26, "by DFT": 14}, "in_ωB97X-D3(BJ)": {"parts": [{"part": "Rh", "count": 1, "Hirshfeld_charge_e": 0.62, "Hirshfeld_spin": 1.09}, {"part": "S", "count": 2, "distances_Å": {"Rh–S": 2.254}, "Hirshfeld_charge_e": 0.19, "Hirshfeld_spin": 0.46}], "angles_degrees": {"S–Rh–S": [50]}, "zero_point_energy_eV": 0.085, "harmonic_wavenumbers_cm⁻¹": "289 364 726", "atoms_Å": "Rh 0.000 0.000 0.000; S 2.062 -0.697 -0.586; S 1.621 1.086 -1.130"}}, {"species": "RhS2⁻", "spin": "singlet", "⟨S²⟩_in_ωB97M-V": 0.52, "spins_relaxed": ["singlet", "triplet", "quintet", "septet"], "electronic_energies_of_other_low_spins_over_this_one_eV": {"triplet": {"ωB97M-V": 0.13, "PBE0-D3(BJ)": 0.03, "r²SCAN-D4": 0.02, "B2GP-PLYP-D3(BJ)": 0.21}, "quintet": {"ωB97M-V": 0.59, "PBE0-D3(BJ)": 0.43, "r²SCAN-D4": 0.45, "B2GP-PLYP-D3(BJ)": 0.85}}, "starts_relaxed": {"by the learned potential": 72, "by DFT": 22}, "in_ωB97X-D3(BJ)": {"parts": [{"part": "Rh", "count": 1, "Hirshfeld_charge_e": -0.07, "Hirshfeld_spin": 0.0}, {"part": "S", "count": 1, "distances_Å": {"Rh–S": 2.069}, "Hirshfeld_charge_e": -0.46, "Hirshfeld_spin": 0.44}, {"part": "S", "count": 1, "distances_Å": {"Rh–S": 2.069}, "Hirshfeld_charge_e": -0.46, "Hirshfeld_spin": -0.44}], "angles_degrees": {"S–Rh–S": [129]}, "zero_point_energy_eV": 0.068, "harmonic_wavenumbers_cm⁻¹": "105 484 514", "atoms_Å": "Rh 0.000 0.000 0.000; S -0.611 -1.976 -0.011; S 1.673 0.843 0.878"}}], "notes_on_the_results": {"doubts": ["ωB97M-V is 0.65 eV from CCSD(T) for the adiabatic ionisation energy (and over 0.35 eV for 4 thresholds), so the main value is unsure.", "CCSD(T) is unsure, since its triples move it by 0.82 eV for e⁻ + RhS2 → RhS⁺ + S + 2 e⁻ (and over 0.6 eV for 1 more threshold).", "The doublet of RhS2 lies too close to its quartet to be sure of its spin.", "One start of RhS2 rearranged or fell apart, and ended 0.3 eV lower in the search's def2-SVP. The values are for the intact form.", "The singlet of RhS2⁺ lies too close to its triplet to be sure of its spin.", "The triplet of RhS2⁻ lies too close to its singlet to be sure of its spin.", "In ωB97M-V, RhS2⁻ is a mixture of spins (⟨S²⟩ is 0.52, against 0.00 for a pure singlet), and no energy is corrected for that.", "The run of RhS2⁻ with spin–orbit coupling didn't converge in its own spin, so its values lack that shift.", "In ωB97M-V, RhS2⁺ at the neutral's structure is a mixture of spins (⟨S²⟩ is 2.63, against 2.00 for a pure triplet), and no energy is corrected for that.", "The run of RhS2⁺ at the neutral's structure with spin–orbit coupling didn't converge in its own spin, so its values lack that shift.", "In ωB97M-V, RhS2 at the anion's structure is a mixture of spins (⟨S²⟩ is 1.47, against 0.75 for a pure doublet), and no energy is corrected for that."]}, "run_times": ["search over shapes, conformers and spins, with the learned potential OrbMol-v2, 2 runs (2 to 3 atoms): 13 to 15 s each on 4 vCPUs (AMD EPYC).", "ωB97X-D3(BJ) relaxations of a neutral species, with its vibrations, and its single points in four functionals and with spin–orbit coupling, and its ions at that structure, its Hartree–Fock orbitals and its dipole in small fields, in PySCF, 3 runs (1 to 3 atoms): 23 to 786 s each on 4 vCPUs (AMD EPYC).", "CCSD(T) in a quadruple-zeta basis, in PySCF, 9 runs (2 to 3 atoms): 97 to 685 s each on 8 vCPUs (AMD EPYC, Intel Xeon).", "search over the ions' shapes, conformers and spins, with the learned potential OrbMol-v2 (3 atoms): 38 s on 4 vCPUs (Intel Xeon).", "ωB97X-D3(BJ) relaxations of a cation, with its vibrations, and its single points in four functionals and with spin–orbit coupling, in PySCF, 3 runs (1 to 3 atoms): 10 to 647 s each on 4 vCPUs (AMD EPYC).", "ωB97X-D3(BJ) relaxations of an anion, with its vibrations, and its single points in four functionals and with spin–orbit coupling, in PySCF, 3 runs (1 to 3 atoms): 16 to 944 s each on 4 vCPUs (AMD EPYC).", "CCSD(T) in a quadruple-zeta basis, in PySCF, 3 runs (1 atoms): 6 to 7 s each on 4 vCPUs (AMD EPYC).", "a repeat of two charges' ωB97M-V single points, for the orbital between them, in PySCF (3 atoms): 94 s on 4 vCPUs (AMD EPYC)."]}